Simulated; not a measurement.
{"material": "amorphous Ni₅₂Hf₃₅Al₁₃", "nominal_atomic_percent": {"Al": 13.0, "Hf": 35.0, "Ni": 52.0}, "how_its_cells_were_made": "The learned potential PET-MAD-S 1.6 cooled 6 melts of about 100 atoms (starting temperature 2400 to 2700 K) at 26 to 29 K/ps, with its pressure corrected to DFT's, to 45% of their starting temperature, and then to 300 K in a few ps. VASP, in r²SCAN at one k-point, without spin, then relaxed each glass's atoms and volume at 0 K. So fast a quench leaves more disorder than a real glass has, and the composition may really crystallise or unmix.", "cell": "Number 6 of 6. One cell's values scatter about the glass's.", "atoms_in_the_cell": {"Al": 14, "Hf": 36, "Ni": 54}, "structure": {"method": "A learned potential's quench, relaxed in r²SCAN by VASP.", "cubic_cell_side_angstrom": 11.536, "positions_angstrom": {"Al": [[5.2, 3.28, 6.33], [11.0, 8.74, 10.66], [6.06, 1.0, 11.37], [3.56, 5.34, 6.37], [0.17, 0.12, 4.87], [7.14, 8.29, 6.5], [9.79, 8.84, 1.53], [7.45, 4.0, 7.9], [1.91, 1.06, 0.9], [9.49, 2.08, 2.85], [7.45, 6.39, 4.46], [3.17, 0.35, 8.28], [0.76, 3.13, 3.75], [11.06, 7.71, 3.76]], "Hf": [[2.82, 1.05, 3.64], [7.77, 11.06, 1.58], [3.99, 10.68, 0.98], [5.69, 1.85, 8.71], [10.81, 11.32, 0.62], [2.13, 6.19, 3.87], [8.1, 11.45, 9.67], [7.19, 4.77, 10.84], [9.91, 2.19, 7.96], [4.81, 0.6, 5.91], [6.56, 8.72, 9.32], [10.27, 5.04, 4.1], [1.31, 2.23, 6.5], [3.05, 3.47, 8.79], [9.2, 11.05, 6.53], [11.34, 3.06, 0.84], [8.34, 9.17, 3.96], [1.73, 9.26, 4.74], [4.3, 9.5, 7.26], [1.27, 5.46, 10.92], [1.15, 8.28, 1.47], [9.55, 8.46, 8.17], [6.66, 2.92, 1.92], [10.03, 6.16, 0.47], [5.12, 4.81, 3.83], [7.2, 7.71, 0.98], [4.8, 7.79, 4.77], [1.18, 9.53, 8.32], [7.36, 0.73, 4.44], [2.94, 3.77, 1.81], [3.07, 6.82, 8.84], [7.91, 3.52, 5.11], [4.26, 7.83, 0.09], [0.22, 6.94, 6.52], [0.9, 1.06, 9.7], [9.97, 5.35, 8.73]], "Ni": [[5.11, 6.93, 2.43], [5.18, 2.29, 3.96], [9.04, 4.17, 1.74], [9.38, 7.47, 5.51], [9.55, 11.4, 3.71], [1.81, 8.1, 10.62], [2.72, 7.6, 6.42], [6.74, 10.71, 7.31], [8.47, 1.81, 0.52], [3.09, 3.46, 4.68], [5.2, 4.73, 8.51], [3.6, 1.01, 10.53], [7.4, 6.43, 8.26], [11.21, 9.96, 3.09], [0.25, 3.45, 9.39], [10.1, 1.93, 5.33], [2.85, 6.24, 1.43], [8.73, 9.43, 10.97], [3.49, 9.66, 9.82], [5.63, 6.52, 10.02], [1.8, 10.61, 2.36], [4.32, 1.69, 1.42], [2.22, 3.01, 11.1], [3.73, 5.13, 10.72], [0.21, 1.05, 2.68], [1.24, 5.03, 7.93], [7.89, 2.49, 9.76], [10.84, 9.4, 5.68], [3.34, 8.51, 2.61], [10.54, 10.79, 9.35], [0.44, 5.39, 2.07], [6.18, 10.0, 11.44], [1.54, 10.5, 11.11], [7.17, 5.45, 2.3], [0.06, 0.13, 7.26], [10.74, 4.1, 6.55], [9.65, 3.9, 10.76], [10.14, 1.61, 10.42], [5.32, 11.04, 9.38], [4.93, 3.11, 10.98], [5.54, 0.13, 2.92], [9.07, 6.9, 2.76], [8.72, 5.49, 6.46], [6.13, 10.03, 4.96], [7.6, 1.63, 6.96], [5.74, 9.32, 2.51], [5.22, 5.07, 0.98], [2.38, 11.35, 6.08], [6.19, 5.46, 6.23], [1.23, 4.66, 5.58], [8.53, 7.1, 10.26], [3.91, 10.3, 4.12], [5.15, 7.13, 7.51], [0.19, 7.12, 9.08]]}}, "density": {"method": "The volume that VASP's r²SCAN gave after the learned potential's quench.", "known_error": "Against 31 measured amorphous metals it was 3% high on average, and its root-mean-square error in a change was 9%.", "g_per_cm3": 10.8}, "resistivity": {"method": "Calculated by the Kubo–Greenwood formula, in r²SCAN without spin, by our plane-wave PAW DFT code, at 500 eV on a shifted 3×3×3 mesh. The formula's delta function is broadened to a half-width of 0.1 eV at 1/e of its height. The conductivity is averaged over the axes. The structure is VASP's relaxed one, with no thermal motion, so the temperature enters only by the Fermi function. Spin–orbit coupling, localisation beyond the cell, and a real sample's impurities, voids and surfaces are left out.", "known_error": "It narrowly missed our bar on 93 measured amorphous metals with under 40% of Mn, Fe and Co. It was about 10% low on average, and the root-mean-square error of the logarithm was 26% (32% among films), against 53% for one constant. By a split made afterwards, the 71 that are based on transition metals give 21% against 28%, with 83% of clearly different pairs in the right order, where our bar is 85%. All ten that measure over 300 µΩ cm came out at 0.4 to 0.7 of that. Only one of the 93 held nitrogen, and none was a boride or phosphide of an early transition metal.", "at_300_k_microohm_cm": 173.0, "at_other_broadenings_microohm_cm": {"0.05 eV": 175.0, "0.2 eV": 174.0, "0.4 eV": 168.0}, "notes_on_the_results": {"cautions": ["Among the checked alloys that were calculated at 100 to 200 µΩ cm, one constant did as well as this method (22%), so a small difference from another such alloy may not be real."]}}, "density_of_states": {"method": "Our sums over the same levels, in r²SCAN without spin, by our plane-wave PAW DFT code, each broadened by exp(−x²/s²) with s = 0.15 eV, and counting both spins.", "known_error": "It wasn't checked against measurements. A measured Sommerfeld coefficient is larger than the bare one, by the electrons' coupling to vibrations and spins.", "at_the_fermi_level_per_ev_and_atom": 0.67}, "run_times": ["r²SCAN ground state and Kubo–Greenwood sums in our DFT code (104 atoms): 474 s on 16 vCPUs (AMD EPYC)."]}